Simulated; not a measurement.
{"series": "A free film of monoclinic (P2₁/c) HfO2 with (011) faces, 8 layers of cations thick, at its crystal's own lattice, with n × (NH3 taken up) on each face of the cell", "what_changes": "the number n", "about": "These values are gathered from the members' own records, and the series may have further members that aren't given here. A pair of members is compared in the methods that have both. The methods disagree on it if two put it in opposite orders, each by more than any stated margin, and it's otherwise too close to tell if one is within that margin. Signs are counted likewise. A percentage is null where the mean size is within the margin. Agreement between methods doesn't show that they're right.", "quantities": [{"quantity": "the mean surface energy of its two faces, against free NH3 at 0 K, in J/m²", "methods_and_checks": ["Single points, in VASP unless another code is named, on r²SCAN+rVV10 structures that the learned potential PET-MAD searched, at 0 K with static nuclei. One-shot HSE06 is HSE06's energy and levels on r²SCAN+rVV10's orbitals, without self-consistency. r²SCAN+rVV10's adsorption energies of water, with no vibrations, against 10 heats measured on oxides' powders: 39% off on average (our mark is 25%), and 10 are too large in size; the changes between them are 59% off (mark 50%), and 26 of 33 go the right way. This missed our marks. r²SCAN+rVV10's adsorption energies of water and ammonia, with no vibrations, against 6 from thermal desorption off single faces of TiO2 and MgO: 24% off on average (our mark is 25%), and 5 are too large in size; the changes between them are 40% off (mark 50%), and 6 of 6 go the right way. This met our marks. r²SCAN+rVV10's surface energies with water, against 7 measured on powders: 62% off on average (our mark is 25%), and 0 are too large in size; the changes between them are 92% off (mark 50%), and 13 of 17 go the right way. This missed our marks. A search with twice the effort, from another seed, found a lower form, by over 0.02 J/m², in 3 of 34 films with an ending or moved ions that keep their phase. The largest gain was 0.09 J/m², or 8% of their mean surface energy. The records give the forms so found, but a film with no such start may have missed as much."], "members": [{"member": "n = 1", "r²SCAN+rVV10": 1.147, "r²SCAN": 0.975, "PBEsol": 0.896, "LDA": 0.964, "one-shot HSE06": 0.872}, {"member": "n = 3", "r²SCAN+rVV10": 0.341, "r²SCAN": 0.336, "PBEsol": 0.244, "LDA": -0.02, "one-shot HSE06": 0.423}], "agreement": {"margin": 0.02, "all methods": {"on_each_member's_sign": {"agree": 1, "disagree": 0, "too_close_to_tell": 1}, "on_each_pair's_order": {"agree": 1, "disagree": 0}}, "r²SCAN against r²SCAN+rVV10": {"on_each_member's_sign": {"agree": 2, "disagree": 0}, "on_each_pair's_order": {"agree": 1, "disagree": 0}, "mean_difference": -0.0885, "mean_absolute_difference_as_percent_of_the_mean_size": 11.9, "mean_absolute_difference_in_changes_between_members_as_percent_of_their_mean_size": 20.7}, "PBEsol against r²SCAN+rVV10": {"on_each_member's_sign": {"agree": 2, "disagree": 0}, "on_each_pair's_order": {"agree": 1, "disagree": 0}, "mean_difference": -0.174, "mean_absolute_difference_as_percent_of_the_mean_size": 23.4, "mean_absolute_difference_in_changes_between_members_as_percent_of_their_mean_size": 19.1}, "LDA against r²SCAN+rVV10": {"on_each_member's_sign": {"agree": 1, "disagree": 0, "too_close_to_tell": 1}, "on_each_pair's_order": {"agree": 1, "disagree": 0}, "mean_difference": -0.272, "mean_absolute_difference_as_percent_of_the_mean_size": 36.6, "mean_absolute_difference_in_changes_between_members_as_percent_of_their_mean_size": 22.1}, "one-shot HSE06 against r²SCAN+rVV10": {"on_each_member's_sign": {"agree": 2, "disagree": 0}, "on_each_pair's_order": {"agree": 1, "disagree": 0}, "mean_difference": -0.0965, "mean_absolute_difference_as_percent_of_the_mean_size": 24.0, "mean_absolute_difference_in_changes_between_members_as_percent_of_their_mean_size": 44.3}}}, {"quantity": "the film's energy over the compound's usual crystal, against free NH3 at 0 K, in meV per cation", "methods_and_checks": ["Single points, in VASP unless another code is named, on r²SCAN+rVV10 structures that the learned potential PET-MAD searched, at 0 K with static nuclei. One-shot HSE06 is HSE06's energy and levels on r²SCAN+rVV10's orbitals, without self-consistency. r²SCAN+rVV10's adsorption energies of water, with no vibrations, against 10 heats measured on oxides' powders: 39% off on average (our mark is 25%), and 10 are too large in size; the changes between them are 59% off (mark 50%), and 26 of 33 go the right way. This missed our marks. r²SCAN+rVV10's adsorption energies of water and ammonia, with no vibrations, against 6 from thermal desorption off single faces of TiO2 and MgO: 24% off on average (our mark is 25%), and 5 are too large in size; the changes between them are 40% off (mark 50%), and 6 of 6 go the right way. This met our marks. r²SCAN+rVV10's surface energies with water, against 7 measured on powders: 62% off on average (our mark is 25%), and 0 are too large in size; the changes between them are 92% off (mark 50%), and 13 of 17 go the right way. This missed our marks. A search with twice the effort, from another seed, found a lower form, by over 0.02 J/m², in 3 of 34 films with an ending or moved ions that keep their phase. The largest gain was 0.09 J/m², or 8% of their mean surface energy. The records give the forms so found, but a film with no such start may have missed as much."], "members": [{"member": "n = 1", "r²SCAN+rVV10": 333.5, "r²SCAN": 283.5, "PBEsol": 260.5, "LDA": 280.3, "one-shot HSE06": 253.4}, {"member": "n = 3", "r²SCAN+rVV10": 99.3, "r²SCAN": 97.8, "PBEsol": 70.9, "LDA": -5.8, "one-shot HSE06": 122.9}], "agreement": {"margin": 3.0, "all methods": {"on_each_member's_sign": {"agree": 1, "disagree": 1}, "on_each_pair's_order": {"agree": 1, "disagree": 0}}, "r²SCAN against r²SCAN+rVV10": {"on_each_member's_sign": {"agree": 2, "disagree": 0}, "on_each_pair's_order": {"agree": 1, "disagree": 0}, "mean_difference": -25.8, "mean_absolute_difference_as_percent_of_the_mean_size": 11.9, "mean_absolute_difference_in_changes_between_members_as_percent_of_their_mean_size": 20.7}, "PBEsol against r²SCAN+rVV10": {"on_each_member's_sign": {"agree": 2, "disagree": 0}, "on_each_pair's_order": {"agree": 1, "disagree": 0}, "mean_difference": -50.7, "mean_absolute_difference_as_percent_of_the_mean_size": 23.4, "mean_absolute_difference_in_changes_between_members_as_percent_of_their_mean_size": 19.0}, "LDA against r²SCAN+rVV10": {"on_each_member's_sign": {"agree": 1, "disagree": 1}, "on_each_pair's_order": {"agree": 1, "disagree": 0}, "mean_difference": -79.1, "mean_absolute_difference_as_percent_of_the_mean_size": 36.6, "mean_absolute_difference_in_changes_between_members_as_percent_of_their_mean_size": 22.2}, "one-shot HSE06 against r²SCAN+rVV10": {"on_each_member's_sign": {"agree": 2, "disagree": 0}, "on_each_pair's_order": {"agree": 1, "disagree": 0}, "mean_difference": -28.2, "mean_absolute_difference_as_percent_of_the_mean_size": 24.0, "mean_absolute_difference_in_changes_between_members_as_percent_of_their_mean_size": 44.3}}}, {"quantity": "the film's gap, in eV", "methods_and_checks": ["Single points, in VASP unless another code is named, on r²SCAN+rVV10 structures that the learned potential PET-MAD searched, at 0 K with static nuclei. One-shot HSE06 is HSE06's energy and levels on r²SCAN+rVV10's orbitals, without self-consistency. The crystals' ionisation energies in HSE06, one-shot or self-consistent, against 9 from photoemission on oxides and GaN: 7% off on average (our mark is 10%), and 3 are too large in size; the changes between them are 71% off (mark 50%), and 24 of 27 go the right way. This missed our marks. A search with twice the effort, from another seed, found a lower form, by over 0.02 J/m², in 3 of 34 films with an ending or moved ions that keep their phase. The largest gain was 0.09 J/m², or 8% of their mean surface energy. The records give the forms so found, but a film with no such start may have missed as much. With hydrogen on the faces, the levels depend on which of several nearly tied arrangements is lowest. In 33 of our first 94 watered films with several forms, those within 0.1 eV of each other differed by over 0.5 eV in the vacuum's step, and by up to 1.9 eV, or 30% of an ionisation energy. One-shot gaps are wider than self-consistent ones by 10% in TiO2, 32% in CeO2, and within 5% of them in our other compounds that had both."], "members": [{"member": "n = 1", "r²SCAN+rVV10": 4.57, "one-shot HSE06": 5.73}, {"member": "n = 3", "r²SCAN+rVV10": 3.47, "one-shot HSE06": 4.14}], "agreement": {"margin": 0.05, "one-shot HSE06 against r²SCAN+rVV10": {"on_each_member's_sign": {"agree": 2, "disagree": 0}, "on_each_pair's_order": {"agree": 1, "disagree": 0}, "mean_difference": 0.915, "mean_absolute_difference_as_percent_of_the_mean_size": 22.8, "mean_absolute_difference_in_changes_between_members_as_percent_of_their_mean_size": 44.5}}}, {"quantity": "the crystal's ionisation energy through the film's faces, as their mean, in eV", "methods_and_checks": ["Single points, in VASP unless another code is named, on r²SCAN+rVV10 structures that the learned potential PET-MAD searched, at 0 K with static nuclei. One-shot HSE06 is HSE06's energy and levels on r²SCAN+rVV10's orbitals, without self-consistency. The crystals' ionisation energies in HSE06, one-shot or self-consistent, against 9 from photoemission on oxides and GaN: 7% off on average (our mark is 10%), and 3 are too large in size; the changes between them are 71% off (mark 50%), and 24 of 27 go the right way. This missed our marks. A search with twice the effort, from another seed, found a lower form, by over 0.02 J/m², in 3 of 34 films with an ending or moved ions that keep their phase. The largest gain was 0.09 J/m², or 8% of their mean surface energy. The records give the forms so found, but a film with no such start may have missed as much. With hydrogen on the faces, the levels depend on which of several nearly tied arrangements is lowest. In 33 of our first 94 watered films with several forms, those within 0.1 eV of each other differed by over 0.5 eV in the vacuum's step, and by up to 1.9 eV, or 30% of an ionisation energy. One-shot gaps are wider than self-consistent ones by 10% in TiO2, 32% in CeO2, and within 5% of them in our other compounds that had both."], "members": [{"member": "n = 1", "r²SCAN+rVV10": 6.16, "one-shot HSE06": 6.9}, {"member": "n = 3", "r²SCAN+rVV10": 4.37, "one-shot HSE06": 5.1}], "agreement": {"margin": 0.05, "one-shot HSE06 against r²SCAN+rVV10": {"on_each_member's_sign": {"agree": 2, "disagree": 0}, "on_each_pair's_order": {"agree": 1, "disagree": 0}, "mean_difference": 0.735, "mean_absolute_difference_as_percent_of_the_mean_size": 14.0, "mean_absolute_difference_in_changes_between_members_as_percent_of_their_mean_size": 0.6}}}, {"quantity": "the energy of the change from the bare film, against free NH3 at 0 K, in eV for each (NH3 taken up)", "methods_and_checks": ["Single points, in VASP unless another code is named, on r²SCAN+rVV10 structures that the learned potential PET-MAD searched, at 0 K with static nuclei. One-shot HSE06 is HSE06's energy and levels on r²SCAN+rVV10's orbitals, without self-consistency. r²SCAN+rVV10's adsorption energies of water, with no vibrations, against 10 heats measured on oxides' powders: 39% off on average (our mark is 25%), and 10 are too large in size; the changes between them are 59% off (mark 50%), and 26 of 33 go the right way. This missed our marks. r²SCAN+rVV10's adsorption energies of water and ammonia, with no vibrations, against 6 from thermal desorption off single faces of TiO2 and MgO: 24% off on average (our mark is 25%), and 5 are too large in size; the changes between them are 40% off (mark 50%), and 6 of 6 go the right way. This met our marks. r²SCAN+rVV10's surface energies with water, against 7 measured on powders: 62% off on average (our mark is 25%), and 0 are too large in size; the changes between them are 92% off (mark 50%), and 13 of 17 go the right way. This missed our marks. A search with twice the effort, from another seed, found a lower form, by over 0.02 J/m², in 3 of 34 films with an ending or moved ions that keep their phase. The largest gain was 0.09 J/m², or 8% of their mean surface energy. The records give the forms so found, but a film with no such start may have missed as much."], "members": [{"member": "n = 1", "r²SCAN+rVV10": -1.947, "r²SCAN": -1.808, "PBEsol": -1.718, "LDA": -2.021, "one-shot HSE06": -1.728}, {"member": "n = 3", "r²SCAN+rVV10": -1.274, "r²SCAN": -1.098, "PBEsol": -1.078, "LDA": -1.436, "one-shot HSE06": -0.924}], "agreement": {"margin": 0.03, "all methods": {"on_each_member's_sign": {"agree": 2, "disagree": 0}, "on_each_pair's_order": {"agree": 1, "disagree": 0}}, "r²SCAN against r²SCAN+rVV10": {"on_each_member's_sign": {"agree": 2, "disagree": 0}, "on_each_pair's_order": {"agree": 1, "disagree": 0}, "mean_difference": 0.157, "mean_absolute_difference_as_percent_of_the_mean_size": 9.8, "mean_absolute_difference_in_changes_between_members_as_percent_of_their_mean_size": 5.5}, "PBEsol against r²SCAN+rVV10": {"on_each_member's_sign": {"agree": 2, "disagree": 0}, "on_each_pair's_order": {"agree": 1, "disagree": 0}, "mean_difference": 0.213, "mean_absolute_difference_as_percent_of_the_mean_size": 13.2, "mean_absolute_difference_in_changes_between_members_as_percent_of_their_mean_size": 4.9}, "LDA against r²SCAN+rVV10": {"on_each_member's_sign": {"agree": 2, "disagree": 0}, "on_each_pair's_order": {"agree": 1, "disagree": 0}, "mean_difference": -0.118, "mean_absolute_difference_as_percent_of_the_mean_size": 7.3, "mean_absolute_difference_in_changes_between_members_as_percent_of_their_mean_size": 13.1}, "one-shot HSE06 against r²SCAN+rVV10": {"on_each_member's_sign": {"agree": 2, "disagree": 0}, "on_each_pair's_order": {"agree": 1, "disagree": 0}, "mean_difference": 0.285, "mean_absolute_difference_as_percent_of_the_mean_size": 17.7, "mean_absolute_difference_in_changes_between_members_as_percent_of_their_mean_size": 19.5}}}, {"quantity": "the mean surface stress, in N/m", "methods_and_checks": ["Single points, in VASP unless another code is named, on r²SCAN+rVV10 structures that the learned potential PET-MAD searched, at 0 K with static nuclei. One-shot HSE06 is HSE06's energy and levels on r²SCAN+rVV10's orbitals, without self-consistency. It hasn't been checked against measurements. A search with twice the effort, from another seed, found a lower form, by over 0.02 J/m², in 3 of 34 films with an ending or moved ions that keep their phase. The largest gain was 0.09 J/m², or 8% of their mean surface energy. The records give the forms so found, but a film with no such start may have missed as much."], "members": [{"member": "n = 1", "r²SCAN+rVV10": -0.3}, {"member": "n = 3", "r²SCAN+rVV10": -0.07}]}]}